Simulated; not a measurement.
{"formula": "Cs2Li2PaSe4", "space_group": "C2/m", "property": "electric field gradients and quadrupole couplings", "method": {"name": "r²SCAN+rVV10", "program": "dft", "known_error": "In our tests on 74 crystals, none a known magnet or with a U, 83 quadrupole couplings lay typically 10% from the measured ones, but small ones can be far off, and in four salts with nearly degenerate d orbitals Fe's Mössbauer splittings were mostly 1.6 to 3 times too large."}, "notes": ["The gradients are for atoms at rest. Vzz is the tensor's principal value of largest size. A coupling is the size of eQVzz/h, for the isotope's tabulated quadrupole moment Q (Stone, IAEA, INDC(NDS)-0833, 2021). A site's number counts its element's sites in the structure's order.", "Spin–orbit coupling is left out, which can move the gradients at and beside Pa. In our tests it moved some heavy elements' by next to nothing, and Bi's in Bi₂Se₃ by over half.", "The gradients are those of the magnetic state, whose order, uneven filling of the orbitals or slight distortion can give a site a gradient or an asymmetry that the structure's symmetry forbids. Where it makes a site's atoms differ, the largest is given. An NQR line leaves out the hyperfine field of that order, which would split it.", "The remaining notes are on the crystal's structure and ground state.", "Few compounds of Pa have been made, so a missing competing phase is likelier than usual.", "A partly filled 5f shell has several states in r²SCAN, and a calculation can end in one that is up to 0.1 eV per atom above the lowest, with another gap and another ranking of the magnetic orders.", "r²SCAN puts the filled 5f levels of protactinium too high and the empty ones too low, so the real gap may be much wider than r²SCAN's.", "With spin–orbit coupling a gap in r²SCAN+rVV10 is usually too narrow, so it needn't be nearer the real one than the gap without.", "r²SCAN+rVV10 can choose the wrong magnetic order, or give one to a crystal that really has none."], "caution": "Some of these results are doubtful; see the notes after them.", "values": {"sites": {"Cs": {"Vzz_1e21_V_per_m2": -6.46, "asymmetry": 0.05, "isotope": "133Cs", "quadrupole_coupling_size_MHz": 0.536, "highest_NQR_line_MHz": 0.115}, "Li": {"Vzz_1e21_V_per_m2": -0.05, "asymmetry": 0.76, "Vzz_axis": "along b", "isotope": "7Li", "quadrupole_coupling_size_MHz": 0.048, "highest_NQR_line_MHz": 0.026}, "Pa": {"Vzz_1e21_V_per_m2": null}, "Se1": {"Vzz_1e21_V_per_m2": 2.29, "asymmetry": 0.02}, "Se2": {"Vzz_1e21_V_per_m2": -1.24, "asymmetry": 0.89}}}, "structure": {"cell": {"a": 15.706, "b": 4.332, "c": 8.205, "beta": 108.75}, "sites": [["Cs", "4i", 0.1397, 0, 0.563], ["Li", "4i", 0.319, 0, 0.0139], ["Pa", "2a", 0, 0, 0], ["Se", "4i", 0.191, 0, 0.1529], ["Se", "4i", 0.4823, 0, 0.223]], "relaxed_in": "r²SCAN+rVV10", "starting_structure": "a calculated one from the Alexandria database"}, "ground_state": {"method": "r²SCAN+rVV10", "program": "dft", "energy_above_hull_meV_per_atom": 0, "magnetic_order": "antiferromagnetic"}, "notes_on_the_results": {"notes": ["In 10²¹ V/m², Vzz comes out as +15.2 (asymmetry 0.54) at Pa. That isn't given as a value, since the f shell may be partly filled, and this calculation can't be relied on for which of its orbitals are filled.", "Where the asymmetry is near 1, Vzz's sign and axis say little.", "The remaining notes are on the crystal's structure and ground state.", "The ground state's moments on protactinium are the spins alone, without the orbital moments that spin–orbit coupling brings. The real moments on protactinium, and their order, may be quite different, or they may vanish."]}, "run_times": {"this_property": ["r²SCAN+rVV10 single point with electric field gradients (18 atoms, 80 k-points, spin-polarised): 72 s on 16 vCPUs (Intel Xeon)."]}}